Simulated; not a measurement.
{"formula": "SnTa2O6", "space_group": "C2/c", "property": "barrier to an ion's migration", "of": {"ion": "Sn", "charge": 2, "mechanism": "interstitial", "path": "the easiest"}, "method": {"name": "HSE06 in a supercell, on paths from nudged elastic bands in the learned potential PET-MAD", "program": "The DFT code, with UPET 0.3.1 and ASE 3.30 for the paths", "known_error": "In our tests on 21 barriers of charged defects in insulators, nearly all of them vacancies, HSE06 missed the measured one by 0.16 eV on average and was too low in 17, where r²SCAN missed by 0.13 eV."}, "notes": ["The barrier is the least energy, above the lowest form of one isolated interstitial, at which the hops that were found join into an endless path. The energy to make the interstitial, its binding to other defects, and zero-point motion are left out.", "The potential's own values and the hops' lengths come from structures that the learned potential PET-MAD relaxed and DFT didn't. The potential was trained on r²SCAN, and has no notion of charge.", "HSE06 samples the supercell's whole zone with one special k-point.", "Within one search, any second potential only recalculates the energies, with no atom moved, and its figures aren't given here.", "Fixed settings of the search for hops, unless a run says otherwise: BFGS relaxes the defect's forms to 0.015 eV/Å or for 150 steps, whichever comes first. A band starts with 5 to 9 images between its ends, and has springs of 1 eV/Å² and the improved tangent. FIRE moves it to 0.3 eV/Å or for 25 steps, and then, with its top image climbing and looser limits for the others, to 0.04 eV/Å or for 80 steps. A band that passes a resting place is split there. A top image that hasn't settled is then moved on its own, by BFGS. A hop is given up if its ends relax to other places, if over 0.12 eV/Å is left on its top image, or if an atom jumps over 2.2 Å between images. In a larger cell BFGS relaxes each form and saddle to 0.01 eV/Å or for 110 steps, with a saddle kept from moving along its band. Any band still running 120 minutes into the search is stopped, and so is any relaxation at 180 minutes.", "Fixed settings of DFT's correction of a hop: it takes up to 10 quasi-Newton steps, which start from the potential's force constants and move no atom over 0.2 Å. They end once the next is predicted to change the energy by under 0.02 eV, or 0.06 after the last that is allowed, and that change is added. A saddle whose first forces reach 0.15 eV/Å (rms) is also tested by a step off it, if any step is left. HSE06 takes its own such steps after the semilocal functional's, from that one's geometry and force constants wherever it has settled the cell.", "The values leave out spin–orbit coupling.", "The remaining notes are on the crystal's structure and ground state.", "The gap in r²SCAN is typically 20 to 30% too narrow, by our tests."], "caution": "Some of these results are doubtful; see the notes after them.", "structure": {"cell": {"a": 17.264, "b": 4.87, "c": 5.556, "beta": 91.38}, "sites": [["Sn", "4e", 0, 0.2289, 0.25], ["Ta", "8f", 0.1699, 0.2434, 0.6635], ["O", "8f", 0.073, 0.08, 0.5945], ["O", "8f", 0.1442, 0.4594, 0.928], ["O", "8f", 0.2188, 0.062, 0.3515]], "relaxed_in": "r²SCAN", "starting_structure": "a calculated one from the Materials Project"}, "values": {"barrier_eV": 0.79, "path_crosses_the_crystal": "along c", "hops_calculated_in_DFT": [{"between": "two like forms of the interstitial", "atoms_move_by_Å": [2.1, 1.45, 1.45], "saddle_above_the_lowest_form_eV": 0.79}], "neighbours_of_the_ion_that_moves_farthest": {"at_the_limiting_saddle": "4 O at 2.35 to 2.65 Å, 3 more O at 2.98 to 3.25 Å and 3 Ta at 3.28 to 3.63 Å", "nearest_other_atom_there": "Sn at 2.90 Å", "nearest_O_there_had_they_not_moved": "2.40 to 2.69 Å"}, "by_the_learned_potential_alone": {"barrier_without_size_correction_eV": null, "energies_along_the_limiting_hop_without_size_correction_eV": [0.0, 0.38, 0.81, 0.91, 0.86, 0.42, 0.02], "limiting_hop_bows_by_Å": 0.1}}, "ground_state": {"method": "r²SCAN", "program": "dft", "energy_above_hull_meV_per_atom": 0, "magnetic_order": "none"}, "notes_on_the_results": {"notes": ["The supercell has 108 atoms and repeats every 11.1 Å, with the crystal's lattice held. The interstitial is made by adding Sn²⁺, against a uniform background charge, so no polaron goes with it. The lattice is r²SCAN's, and HSE06's own could give another barrier. The potential has no notion of charge, so its own energies may be those of another charge.", "As the potential relaxes it in this supercell, without DFT, the interstitial is a pair of Sn atoms 2.85 Å apart, in place of one on a site of Sn.", "The barrier isn't corrected for the strain between the defect and its periodic copies, which is often worth 0.1 eV. The potential's correction, from a cell of 324 atoms (15.7 Å), wasn't applied, since its energies, on structures that it relaxed and DFT didn't, shift there against each other by up to 0.17 eV, which is more than strain would explain, so the cell's size may matter more than usual. By a sum over point charges, the charge's interaction with its copies makes the barrier too high by about 0.8 eV divided by the static permittivity, which wasn't calculated.", "For comparison, r²SCAN by the DFT code puts the limiting saddle 0.82 eV above the same form of the interstitial, in the same supercell, where HSE06 has 0.79.", "On the interstitial as r²SCAN had relaxed it, HSE06 found forces of 0.15 eV/Å (rms), and took 1 step, which moved atoms by up to 0.03 Å. On the saddle as r²SCAN had relaxed it, HSE06 found forces of 0.15 eV/Å (rms), and took 1 step, which moved atoms by up to 0.05 Å.", "The potential's own barrier has no value, since the top of a hop that may decide the barrier changes from 0.91 to 1.08 eV between supercells of 108 and 324 atoms. Taken as they stand, its energies give 0.91 eV in this supercell.", "The search follows a limited number of forms and hops, and can miss a lower path. Of 5 candidate hops, all were followed to a saddle, and 1 of those proved to be several hops in a row.", "The remaining notes are on the crystal's structure and ground state.", "The crystal's relaxation began in space group Cc with 18 atoms in the primitive cell, and ended within 0.03 Å of the higher symmetry of space group C2/c."]}, "run_times": {"this_property": ["HSE06 single point, 6 runs: from 9 s (18 atoms, 25 k-points) to 97 s (109 atoms, 1 k-point, charged cell) on 16 vCPUs (AMD EPYC), summing to 7.4 min.", "r²SCAN single point, 6 runs: from 9 s (18 atoms, 25 k-points) to 89 s (109 atoms, 1 k-point, charged cell) on 4 vCPUs, summing to 5.9 min.", "The learned potential PET-MAD, relaxations and nudged elastic bands for an interstitial's hops (109 atoms, at least 5 paths, minima and saddles relaxed again with 325 atoms): 31 min on 16 vCPUs (AMD EPYC).", "The learned potential PET-MAD, finite-difference Hessian to precondition DFT's steps, 2 runs (109 atoms): 89 s to 2.7 min each on 4 vCPUs.", "Together these used 11 vCPU-hours."]}}